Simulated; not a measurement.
{"reaction": "B(NiPr2)3 → B(NiPr2)2 + NiPr2", "what": "Loss of NiPr2 from tris(diisopropylamino)borane as a radical, in the gas", "ligands": {"NiPr2": "diisopropylamido"}, "about": "Each species is calculated as one uncharged molecule in vacuum, in its lowest form found, whatever its form in a real solid, liquid or vapour. Molecules are chosen to fill series, and some have never been made.", "series": ["Loss of NiPr2 from M(NiPr2)3 as a radical, in the gas", "Loss of X from BX3 as a radical, in the gas", "Loss of NiPr2 from B(NiPr2)Z2 as a radical, in the gas"], "method": {"program": "The DFT code, in Gaussian basis sets, with all electrons and scalar relativity (X2C).", "structures": "Shapes, conformers and spins were searched with the learned potential OrbMol-v2. The lowest few of each spin were then relaxed in PBE0-D3(BJ), which also gave the harmonic vibrations. That used x2c-TZVPPall on C and H, and the energies' basis on other atoms.", "energies": "Single points on those structures, each with a search for lower electronic states, in x2c-TZVPPall (quadruple zeta from K on) with added diffuse functions, and with no counterpoise correction. Open shells are unrestricted, and so is a singlet where that lowers it. Each species has the spin that is lowest in ωB97M-V, which is the main method. ωB97M(2) is a double hybrid.", "thermal_terms": "An ideal gas at 1 bar, of rigid rotors with PBE0-D3(BJ)'s unscaled harmonic vibrations. The entropy of modes under about 100 cm⁻¹ is damped by Grimme's formula. Only one conformer counts, so entropies and free energies of floppy molecules are rough. All the methods share these terms, and the spin–orbit shift.", "charges_and_bond_orders": "Intrinsic charges and spin populations come from the DFT code's own form of intrinsic atomic orbitals, and bond orders are Wiberg–Mayer indices in similar orbitals.", "spin_orbit_coupling": "Only degenerate radicals' first-order lowering is counted, from their PBE0 orbitals, or for a free atom from the DFT code's built-in PBE atom."}, "check_against_measurements": "This reaction counts as unchecked, as the check had too few cases like it. On 36 measured main-group bond enthalpies (nearly all to H, halogens or alkyls, and none of them to Ga or In), ωB97M-V is off by a mean of 10 kJ/mol (3.1%), and passes the marks that were set beforehand.", "check_of_the_search": "Of 139 random reactions that were searched again, with 2.5 times the effort and other random starts, 0 of 263 species and 2 of 32 saddles came out over 4 kJ/mol lower. The largest fall in a barrier was 41 kJ/mol (13%). The reaction enthalpies moved by a mean of 0.1 kJ/mol (0.04%). That leaves out 1 whose repeat hadn't ended.", "products_less_reactants": {"enthalpy_at_298_K_kJ_per_mol": {"ωB97M-V": 407.6, "PBE0-D3(BJ)": 373.8, "r²SCAN-D4": 349.9, "ωB97M(2)": 400.6}, "agreement": "The 4 values agree on its sign. They span 58 kJ/mol, or 14% of ωB97M-V's.", "its_parts_kJ_per_mol": {"ωB97M-V electronic energy": 425.3, "spin–orbit shift": 0.0, "PBE0-D3(BJ) zero-point energy": -21.9, "heating to 298 K": 4.2}, "PBE0-D3(BJ)_entropy_at_298_K_J_per_mol_K": 259, "ωB97M-V_Gibbs_energy_at_1_bar_kJ_per_mol": {"298 K": 330, "500 K": 278, "700 K": 227}, "D3(BJ)_dispersion's_part_of_PBE0's_value_kJ_per_mol": 49.6}, "the_broken_bond_in_PBE0-D3(BJ)": {"ligand": "NiPr2", "distances_Å": {"B–N": 1.448}, "bond_order": 1.11, "relaxed_force_constant_N_per_m": 489, "ligand's_intrinsic_charge_e": -0.12, "ligand's_Bader_charge_e": -0.74, "electronic_energy_to_part_the_unrelaxed_fragments_kJ_per_mol": 487, "their_relaxation_afterwards_kJ_per_mol": {"the rest": -59, "the ligand": -38}}, "ceilings_on_the_rate": {"method": "A rough ceiling, as no path was searched: the equilibrium constant, times the rate at which the two products would rejoin if every collision of hard spheres 5 Å across did so, and at most kT/h. A barrier to rejoining, a change of spin or the need to line up makes the real rate lower, perhaps by powers of ten. It's the forward rate alone, in the high-pressure limit, so a small molecule at a reactor's pressure can be far slower, and a surface far faster. The rates aren't checked against measurements, and an error of 10 kJ/mol changes one 8-fold at 300 °C. The methods share their entropies, whose error can be tenfold too, and isn't in the spread.", "200 °C": {"log10_of_the_rate_per_s": {"ωB97M-V": -21.8, "PBE0-D3(BJ)": -18.1, "r²SCAN-D4": -15.4, "ωB97M(2)": -21.0}, "spread_across_methods_in_powers_of_ten": 6.4, "in_ωB97M-V": {"set_by": "the products' parting", "ΔH_kJ_per_mol": 407, "log10_of_the_prefactor_of_exp(−ΔH/RT)_per_s": 23.1}}, "300 °C": {"log10_of_the_rate_per_s": {"ωB97M-V": -14.0, "PBE0-D3(BJ)": -10.9, "r²SCAN-D4": -8.8, "ωB97M(2)": -13.4}, "spread_across_methods_in_powers_of_ten": 5.3, "in_ωB97M-V": {"set_by": "the products' parting", "ΔH_kJ_per_mol": 406, "log10_of_the_prefactor_of_exp(−ΔH/RT)_per_s": 23.0}}, "400 °C": {"log10_of_the_rate_per_s": {"ωB97M-V": -8.6, "PBE0-D3(BJ)": -5.9, "r²SCAN-D4": -4.1, "ωB97M(2)": -8.0}, "spread_across_methods_in_powers_of_ten": 4.5, "in_ωB97M-V": {"set_by": "the products' parting", "ΔH_kJ_per_mol": 405, "log10_of_the_prefactor_of_exp(−ΔH/RT)_per_s": 22.9}}}, "species": [{"species": "B(NiPr2)3", "name": "tris(diisopropylamino)borane", "formula": "C18H42BN3", "spin": "singlet", "starts_relaxed": {"by the learned potential": 56, "by DFT, until clearly higher": 1}, "in_PBE0-D3(BJ)": {"bonds_to_the_centre": [{"ligand": "NiPr2", "count": 3, "distances_Å": {"B–N": 1.448}, "bond_order": 1.11, "relaxed_force_constant_N_per_m": 489, "ligand's_intrinsic_charge_e": -0.12}], "angles_degrees": {"N–B–N": [120]}, "centre's_charge_e": {"intrinsic": 0.35, "Bader": 2.23}, "dipole_moment_D": 0.0, "highest_filled_level_eV": -5.7, "orbital_gap_eV": 5.43, "zero_point_energy_kJ_per_mol": 1560.8, "entropy_at_298_K_J_per_mol_K": 715, "strongest_harmonic_infrared_bands_[cm⁻¹,km/mol]": [[1128, 219], [1260, 237], [1352, 377], [1367, 307], [1442, 318]], "atoms_Å": "B 0.000 0.000 0.000; C 0.726 -1.368 3.044; C 1.412 -1.196 1.687; C 2.631 -2.104 1.585; N 0.479 -1.244 0.566; C 0.012 -2.504 -0.004; C -0.452 -3.560 0.993; C 0.996 -3.108 -1.007; H -0.142 -0.709 3.115; H 1.417 -1.106 3.850; H 0.391 -2.390 3.216; H 1.786 -0.171 1.681; H 3.317 -1.881 2.405; H 3.169 -1.955 0.649; H 2.369 -3.161 1.662; H -0.865 -2.224 -0.591; H 0.372 -3.966 1.582; H -1.199 -3.165 1.682; H -0.903 -4.394 0.451; H 1.319 -2.349 -1.723; H 0.515 -3.917 -1.564; H 1.883 -3.520 -0.526; C -2.824 1.864 -1.554; C -1.694 0.846 -1.639; C -1.895 -0.081 -2.840; N -1.384 0.125 -0.408; C -2.422 -0.474 0.425; C -3.477 -1.296 -0.305; C -3.083 0.530 1.371; H -3.798 1.394 -1.414; H -2.669 2.572 -0.739; H -2.870 2.431 -2.486; H -0.784 1.408 -1.857; H -1.079 -0.803 -2.901; H -2.834 -0.633 -2.789; H -1.903 0.501 -3.765; H -1.880 -1.167 1.071; H -4.129 -0.679 -0.925; H -4.111 -1.802 0.426; H -3.027 -2.058 -0.942; H -3.740 1.225 0.850; H -2.322 1.110 1.897; H -3.683 0.003 2.117; C 3.375 1.563 0.184; C 2.272 0.863 -0.602; C 2.463 1.080 -2.105; N 0.905 1.119 -0.158; C 0.420 2.465 0.131; C 0.793 2.946 1.535; C 0.747 3.534 -0.905; H 3.374 2.643 0.030; H 3.291 1.372 1.254; H 4.346 1.190 -0.148; H 2.409 -0.208 -0.445; H 3.425 0.670 -2.424; H 1.676 0.571 -2.663; H 2.447 2.135 -2.380; H -0.666 2.362 0.140; H 0.230 3.849 1.784; H 1.853 3.182 1.628; H 0.549 2.180 2.274; H 0.220 4.456 -0.651; H 1.812 3.769 -0.937; H 0.436 3.235 -1.906"}}, {"species": "B(NiPr2)2", "name": "bis(diisopropylamido)boron", "formula": "C12H28BN2", "spin": "doublet", "⟨S²⟩_in_ωB97M-V": 0.752, "starts_relaxed": {"by the learned potential": 48, "by DFT, until clearly higher": 1}, "in_PBE0-D3(BJ)": {"bonds_to_the_centre": [{"ligand": "NiPr2", "count": 2, "distances_Å": {"B–N": 1.404}, "bond_order": 1.28, "relaxed_force_constant_N_per_m": 576, "ligand's_intrinsic_charge_e": -0.05}], "angles_degrees": {"N–B–N": [132]}, "centre's_charge_e": {"intrinsic": 0.1, "Bader": 1.56}, "centre's_intrinsic_spin_population": 0.88, "dipole_moment_D": 1.62, "highest_filled_level_eV": -4.25, "orbital_gap_eV": 3.81, "zero_point_energy_kJ_per_mol": 1036.3, "entropy_at_298_K_J_per_mol_K": 584, "strongest_harmonic_infrared_bands_[cm⁻¹,km/mol]": [[1228, 132], [1357, 135], [1531, 355], [3042, 129], [3125, 331]], "atoms_Å": "B 0.000 0.000 0.000; C -3.269 -1.485 -0.164; C -1.808 -1.683 -0.548; C -1.672 -2.622 -1.741; N -1.108 -0.415 -0.755; C -1.526 0.381 -1.915; C -1.921 1.787 -1.494; C -0.458 0.410 -2.999; H -3.744 -2.444 0.054; H -3.357 -0.848 0.718; H -3.833 -1.015 -0.973; H -1.303 -2.170 0.287; H -0.621 -2.794 -1.976; H -2.160 -2.223 -2.632; H -2.137 -3.584 -1.517; H -2.415 -0.101 -2.330; H -1.060 2.299 -1.056; H -2.269 2.369 -2.350; H -2.714 1.759 -0.744; H -0.207 -0.599 -3.328; H -0.798 0.983 -3.865; H 0.449 0.874 -2.608; C 2.816 -0.764 0.775; C 1.828 -0.036 1.672; C 2.096 1.462 1.685; N 0.446 -0.342 1.286; C -0.424 -0.869 2.339; C -0.009 -2.262 2.793; C -0.547 0.086 3.521; H 3.845 -0.568 1.086; H 2.642 -1.841 0.802; H 2.697 -0.427 -0.257; H 1.966 -0.412 2.689; H 1.950 1.870 0.683; H 3.120 1.672 2.002; H 1.412 1.977 2.361; H -1.418 -0.941 1.895; H 0.034 -2.951 1.948; H 0.977 -2.250 3.264; H -0.717 -2.656 3.525; H -0.891 1.066 3.189; H -1.264 -0.305 4.246; H 0.405 0.216 4.040"}}, {"species": "NiPr2", "name": "diisopropylaminyl radical", "formula": "C6H14N", "smiles": "CC(C)[N]C(C)C", "spin": "doublet", "⟨S²⟩_in_ωB97M-V": 0.754}], "run_times": ["search over shapes, conformers and spins, with the learned potential OrbMol-v2, 3 runs (21 to 64 atoms): 61 to 981 s each on 4 vCPUs (AMD EPYC).", "PBE0-D3(BJ) relaxations and vibrations, in the DFT code (64 atoms): 411 s on 32 vCPUs (AMD EPYC).", "single points in four functionals, with PBE0's charges and bond orders, in the DFT code (64 atoms): 505 s on 32 vCPUs (AMD EPYC).", "PBE0-D3(BJ) relaxations and vibrations, in the DFT code (43 atoms): 505 s on 16 vCPUs (AMD EPYC).", "single points in four functionals, with PBE0's charges and bond orders, in the DFT code (43 atoms): 401 s on 16 vCPUs (AMD EPYC).", "PBE0-D3(BJ) relaxations and vibrations, in the DFT code (21 atoms): 71 s on 8 vCPUs (AMD EPYC).", "single points in four functionals, with PBE0's charges and bond orders, in the DFT code (21 atoms): 65 s on 8 vCPUs (AMD EPYC).", "PBE0-D3(BJ) single points of the two unrelaxed fragments, in the DFT code (43 atoms): 25 s on 16 vCPUs (AMD EPYC)."]}